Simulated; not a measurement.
{"subject": "A step of wet etching: the Si–Ge bond of Si(OH)₃–GeH₃, attacked in water by water, helped by NH₃, with 3 further water molecules", "context": "The cluster is a free molecule that stands for one site of SiGe, with no lattice to hold it. The etchant is met in ammonia and the SC-1 clean. Clusters and etchants are crossed systematically, so this needn't be a workable etch, and one step's rate isn't a film's etch rate.", "cluster_smiles": "O[Si:1](O)(O)[GeH3:2]", "etchant_smiles": "[OH2:3].N", "numbered_atoms": "1 is the centre, 2 leaves it, and 3 or an atom like it attacks. Protons on N, O, S and halogens are free to move, so the names are of the starting forms.", "total_charge": 0, "method": {"search": "A learned potential (OrbMol-v2), with a correction for the solvent that we fitted to DFT, searched at random for the complexes, intermediates and saddles, with protons passing directly or by way of the other molecules. It kept only paths on which the named etchant breaks the named bond, though a water may bind the centre too, and which leave the cluster's other bonds whole. So an attack by another of the molecules, on another bond or on a capping group may be faster. Most of that search ran on a quicker network that we taught to copy the potential, which then refined the lowest. All structures are closed shells, so no path by way of radicals, or of the solid's own electrons and holes, was searched.", "structures_and_vibrations": "B3LYP-D4 in PySCF, in a C-PCM continuum of water with SMD's radii (but at least 2 Å for metals), then converged the lowest candidates, followed each saddle downhill to both its ends by relaxations in short steps, and gave the vibrations, by differences of its forces. Its basis is def2-SVP on H to F, and def2-TZVP on heavier atoms without the main groups' f functions, with diffuse functions on N, chalcogens and halogens. Every structure, vibration and energy here is from DFT or beyond. ", "energies": "Final energies are single points by PySCF, in the def2-TZVPD basis with density fitting, in SMD's continuum of water at 25 °C, with SMD18's radii for Br and I and at least 2 Å for each metal. Elements past Kr have def2's scalar-relativistic core potentials, and there is no other relativity, no spin–orbit coupling and no counterpoise correction. The second continuum is C-PCM, with 1.2 times the van der Waals radii (1.32 Å for H, and at least 2.4 Å for metals) and no surface tensions. The values in a vacuum are on the same structures. There most ions with two or more negative charges don't bind their last electrons, which only the basis holds in. CCSD(T) is a composite estimate of its basis limit in a vacuum, with ωB97M-V's solvation energy added: Hartree–Fock in quadruple zeta, MP2's correlation extrapolated from triple and quadruple zeta (both by PySCF), and Psi4's DLPNO-CCSD(T) less its local MP2 in triple zeta, with its normal cut-offs, but for a tight one on pairs and looser ones on triples. The bases are jun-cc-pV(n+d)Z for H, B to F and Al to Cl, cc-pwCVnZ for the d block, and aug-cc-pwCVnZ less its highest diffuse shell for the heavier p block, with core potentials from Cu on. The d block's outer cores and the heavier p block's d shells are correlated, and other cores are frozen. On 14 small reactions of ours, the local approximation was 0.014 eV (0.6% of their mean size) from canonical CCSD(T) on average, and at most 0.04 eV (3%), and bound every complex a little too weakly.", "charges_and_bond_orders": "Charges, Wiberg's bond orders (both in intrinsic atomic orbitals) and frontier levels are ωB97M-V's in SMD. Atoms are numbered by their lines in that point's own structure, and angles are in degrees.", "free_energies": "A free energy adds to each method's energy the zero-point and thermal terms of a rigid rotor and harmonic oscillator, with Grimme's free-rotor entropy for soft modes, at 1 mol/L. Each state is the lowest arrangement that was found for it, with no symmetry number or entropy of conformers, so values are for one bond. Changes of conformer and of hydrogen bonds, the moves of protons away from an intermediate's centre or within the reactants' and products' complexes, and a metal's uptake of water are all taken to be fast.", "barriers_and_rates": "The barrier is the largest rise in free energy along the path, from the separate reactants, their complex, or any intermediate that is reached before that rise's top. B3LYP-D4, with estimated thermal terms, judges which minima off the path are so reached. But where such a minimum seemed deep enough to raise the barrier, and its way in lay within about 30 kJ/mol of that top, ωB97M-V at 25 °C settles it for all methods. Every method's barrier is along the path that is lowest by ωB97M-V, which needn't be its own lowest. Rates are Eyring's, with no tunnelling or recrossing. The continuum is that of pure water at 25 °C at every temperature, which is a rough stand-in for a hot or concentrated bath, and its own entropy is counted in the energy. Bringing molecules together costs a gas's entropy here, so a barrier from the separate reactants probably grows too fast with temperature, by roughly 15 kJ/mol in 100 K, and these rates give no reliable activation energy."}, "known_errors": "These calculations missed their check against measurements, in every method. On 31 measured rates of molecules in water, ωB97M-V's barriers are 13 kJ/mol (17%) off on average, which is over a hundredfold in rate. It orders 49 of 53 clearly different pairs of molecules' rates rightly, but its differences are about as far off as the measured ones are large. Against 19 etch rates of Si, Ge and their compounds, each taken as one site's barrier, it's 27 kJ/mol (30%) off, and orders only 16 of 21 clear pairs rightly, so it doesn't predict selectivities. Its 22 activation energies are 30 kJ/mol (51%) too low on average. No molecule tested an oxidation, fluoride's attack on Si, or any bond of Si or Ge but Si–O, and nothing tested HfO₂, ZrO₂, a low-k film or any III–V compound but AlN. For bonds of Ge, ωB97M-V rightly makes SiGe slower than Si in TMAH, but with a barrier 40 kJ/mol (46%) too high. That of Ge in H₂O₂ is 57 (83%) too high, which wrongly makes it slower than Si there, though it really etches far faster. Water's own path also runs in such a bath, so a barrier above water's doesn't mean that this etchant slows the step. In our own tests, three new searches in place of the one, with an earlier and less thorough way of following them up, moved 102 barriers by 4 kJ/mol (6%) on average, 13 of them by over 10, and by at most 26. Converging and vibrating the structures again in a triple-zeta basis on every atom moved 21 smaller cases' barriers by 1.2 kJ/mol (1.4%) on average, and by at most 4. The forces leave out the grid's response. Adding it, on a finer grid, moved 34 structures' free energies by 0.3 kJ/mol on average (0.4% of a typical barrier), and by at most 3.", "separate_reactants": {"about": "The zero of every level is the cluster alone at 1 mol/L, and the etchant together with its waters at 1 mol/L, each in the continuum.", "cluster": {"centre": "Si2", "centre's_charge": 1.61, "centre's_neighbours": [{"atoms": "Si2–Ge5", "group": "GeH₃, which leaves", "length_ang": 2.386, "bond_order": 0.88, "charge": 0.12}, {"atoms": "Si2–O1", "group": "OH", "length_ang": 1.647, "bond_order": 0.74, "charge": -0.92, "hydrogen_bonds_accepted": 0, "angle_from_the_leaving_atom": 112}, {"atoms": "Si2–O3", "group": "OH", "length_ang": 1.647, "bond_order": 0.74, "charge": -0.92, "hydrogen_bonds_accepted": 0, "angle_from_the_leaving_atom": 112}, {"atoms": "Si2–O4", "group": "OH", "length_ang": 1.647, "bond_order": 0.74, "charge": -0.92, "hydrogen_bonds_accepted": 0, "angle_from_the_leaving_atom": 112}], "highest_filled_eV": -9.786, "lowest_empty_eV": 0.733}, "etchant_with_its_waters": {"molecules": "NH₃ + 4 H₂O", "highest_filled_eV": -10.638, "imaginary_modes_counted_as_real_per_cm": ["34i"]}}, "mechanism": "associative: the centre takes a new group, and the bond breaks afterwards", "lowest_path_found": [{"point": "the reactants' complex", "molecules": "GeSiH₅O₃⁻ + NH₄⁺ + 4 H₂O", "free_energy_at_25_C_kJ_per_mol": {"ωB97M-V": 14.4, "PBE0-D3(BJ)": 4.8, "r²SCAN-D4": 1.9, "LC-ωPBE-D3(BJ)": 10.8, "ωB97M-V in C-PCM": 19.1}, "energy_without_thermal_terms_by_ωB97M-V_kJ_per_mol": -51.1, "centre": "Si2", "centre's_charge": 1.57, "centre's_neighbours": [{"atoms": "Si2–Ge5", "group": "GeH₃, which leaves", "length_ang": 2.399, "bond_order": 0.84, "charge": 0.06}, {"atoms": "Si2–O1", "group": "OH", "length_ang": 1.655, "bond_order": 0.72, "charge": -0.94, "hydrogen_bonds_accepted": 0, "angle_from_the_leaving_atom": 109}, {"atoms": "Si2–O3", "group": "O", "length_ang": 1.599, "bond_order": 0.92, "charge": -1.04, "hydrogen_bonds_accepted": 3, "angle_from_the_leaving_atom": 110}, {"atoms": "Si2–O4", "group": "OH", "length_ang": 1.667, "bond_order": 0.7, "charge": -0.92, "hydrogen_bonds_accepted": 0, "angle_from_the_leaving_atom": 108}]}, {"point": "saddle 1", "what": "Between the two ends of its descents, Si2–O10 forms.", "unstable_mode_per_cm": "104i", "that_mode_mostly_changes": ["Si2–O10"], "free_energy_at_25_C_kJ_per_mol": {"ωB97M-V": 58.2, "PBE0-D3(BJ)": 61.7, "r²SCAN-D4": 57.0, "LC-ωPBE-D3(BJ)": 62.3, "ωB97M-V in C-PCM": 58.5}, "energy_without_thermal_terms_by_ωB97M-V_kJ_per_mol": -12.5, "centre": "Si2", "centre's_charge": 1.53, "centre's_neighbours": [{"atoms": "Si2–Ge5", "group": "GeH₃, which leaves", "length_ang": 2.382, "bond_order": 0.89, "charge": 0.16}, {"atoms": "Si2–O1", "group": "OH", "length_ang": 1.684, "bond_order": 0.69, "charge": -0.88, "hydrogen_bonds_accepted": 1, "angle_from_the_leaving_atom": 120}, {"atoms": "Si2–O3", "group": "OH", "length_ang": 1.698, "bond_order": 0.67, "charge": -0.94, "hydrogen_bonds_accepted": 0, "angle_from_the_leaving_atom": 97}, {"atoms": "Si2–O4", "group": "OH", "length_ang": 1.675, "bond_order": 0.7, "charge": -0.88, "hydrogen_bonds_accepted": 1, "angle_from_the_leaving_atom": 120}, {"atoms": "Si2–O10", "group": "OH₂", "length_ang": 2.222, "bond_order": 0.24, "charge": -0.77, "hydrogen_bonds_accepted": 0, "angle_from_the_leaving_atom": 81}]}, {"point": "intermediate 1", "what": "an adduct", "molecules": "GeSiH₈O₄ + NH₃ + 3 H₂O", "free_energy_at_25_C_kJ_per_mol": {"ωB97M-V": 53.9, "PBE0-D3(BJ)": 52.8, "r²SCAN-D4": 46.6, "LC-ωPBE-D3(BJ)": 55.0, "ωB97M-V in C-PCM": 53.2}, "energy_without_thermal_terms_by_ωB97M-V_kJ_per_mol": -16.5, "centre": "Si2", "centre's_charge": 1.55, "centre's_neighbours": [{"atoms": "Si2–Ge5", "group": "GeH₃, which leaves", "length_ang": 2.405, "bond_order": 0.85, "charge": 0.1}, {"atoms": "Si2–O1", "group": "OH", "length_ang": 1.689, "bond_order": 0.68, "charge": -0.88, "hydrogen_bonds_accepted": 1, "angle_from_the_leaving_atom": 121}, {"atoms": "Si2–O3", "group": "OH", "length_ang": 1.747, "bond_order": 0.6, "charge": -0.95, "hydrogen_bonds_accepted": 0, "angle_from_the_leaving_atom": 94}, {"atoms": "Si2–O4", "group": "OH", "length_ang": 1.694, "bond_order": 0.67, "charge": -0.88, "hydrogen_bonds_accepted": 1, "angle_from_the_leaving_atom": 120}, {"atoms": "Si2–O10", "group": "OH₂", "length_ang": 1.917, "bond_order": 0.4, "charge": -0.74, "hydrogen_bonds_accepted": 0, "angle_from_the_leaving_atom": 87}]}, {"point": "saddle 2", "what": "Between the two ends of its descents, H27 moves from O10 to N7.", "unstable_mode_per_cm": "566i", "that_mode_mostly_changes": ["N7–H27", "O10–H27"], "free_energy_at_25_C_kJ_per_mol": {"ωB97M-V": 51.9, "PBE0-D3(BJ)": 48.2, "r²SCAN-D4": 40.5, "LC-ωPBE-D3(BJ)": 50.9, "ωB97M-V in C-PCM": 51.8}, "energy_without_thermal_terms_by_ωB97M-V_kJ_per_mol": -14.2, "note": "By ωB97M-V, with the thermal terms, it lies under a neighbouring minimum, and so is no barrier from that side.", "centre": "Si2", "centre's_charge": 1.56, "centre's_neighbours": [{"atoms": "Si2–Ge5", "group": "GeH₃, which leaves", "length_ang": 2.41, "bond_order": 0.84, "charge": 0.09}, {"atoms": "Si2–O1", "group": "OH", "length_ang": 1.694, "bond_order": 0.68, "charge": -0.88, "hydrogen_bonds_accepted": 1, "angle_from_the_leaving_atom": 122}, {"atoms": "Si2–O3", "group": "OH", "length_ang": 1.758, "bond_order": 0.59, "charge": -0.96, "hydrogen_bonds_accepted": 0, "angle_from_the_leaving_atom": 93}, {"atoms": "Si2–O4", "group": "OH", "length_ang": 1.699, "bond_order": 0.67, "charge": -0.88, "hydrogen_bonds_accepted": 1, "angle_from_the_leaving_atom": 120}, {"atoms": "Si2–O10", "group": "OH₂", "length_ang": 1.864, "bond_order": 0.45, "charge": -0.78, "hydrogen_bonds_accepted": 0, "angle_from_the_leaving_atom": 88}], "other_changing_bonds": [{"atoms": "N7–H27", "length_ang": 1.368, "bond_order": 0.37}, {"atoms": "O10–H27", "length_ang": 1.151, "bond_order": 0.49}]}, {"point": "intermediate 2", "what": "an adduct", "molecules": "GeSiH₇O₄⁻ + NH₄⁺ + 3 H₂O", "free_energy_at_25_C_kJ_per_mol": {"ωB97M-V": 41.7, "PBE0-D3(BJ)": 41.5, "r²SCAN-D4": 37.0, "LC-ωPBE-D3(BJ)": 42.3, "ωB97M-V in C-PCM": 45.4}, "energy_without_thermal_terms_by_ωB97M-V_kJ_per_mol": -40.3, "centre": "Si2", "centre's_charge": 1.57, "centre's_neighbours": [{"atoms": "Si2–Ge5", "group": "GeH₃, which leaves", "length_ang": 2.415, "bond_order": 0.82, "charge": 0.07}, {"atoms": "Si2–O1", "group": "OH", "length_ang": 1.785, "bond_order": 0.55, "charge": -0.91, "hydrogen_bonds_accepted": 1, "angle_from_the_leaving_atom": 89}, {"atoms": "Si2–O3", "group": "OH", "length_ang": 1.697, "bond_order": 0.69, "charge": -0.92, "hydrogen_bonds_accepted": 0, "angle_from_the_leaving_atom": 121}, {"atoms": "Si2–O4", "group": "OH", "length_ang": 1.711, "bond_order": 0.65, "charge": -0.89, "hydrogen_bonds_accepted": 1, "angle_from_the_leaving_atom": 123}, {"atoms": "Si2–O6", "group": "OH", "length_ang": 1.795, "bond_order": 0.53, "charge": -0.9, "hydrogen_bonds_accepted": 1, "angle_from_the_leaving_atom": 87}]}, {"point": "saddle 3", "what": "Between the two ends of its descents, Si2–Ge5 breaks.", "unstable_mode_per_cm": "145i", "that_mode_mostly_changes": ["Si2–Ge5"], "free_energy_at_25_C_kJ_per_mol": {"ωB97M-V": 40.4, "PBE0-D3(BJ)": 41.9, "r²SCAN-D4": 36.7, "LC-ωPBE-D3(BJ)": 55.2, "ωB97M-V in C-PCM": 41.2}, "energy_without_thermal_terms_by_ωB97M-V_kJ_per_mol": -31.3, "note": "By ωB97M-V, with the thermal terms, it lies under a neighbouring minimum, and so is no barrier from that side.", "centre": "Si2", "centre's_charge": 1.81, "centre's_neighbours": [{"atoms": "Si2–Ge5", "group": "GeH₃, which leaves", "length_ang": 2.963, "bond_order": 0.36, "charge": -0.28}, {"atoms": "Si2–O1", "group": "OH", "length_ang": 1.696, "bond_order": 0.64, "charge": -0.9, "hydrogen_bonds_accepted": 1, "angle_from_the_leaving_atom": 174}, {"atoms": "Si2–O3", "group": "OH", "length_ang": 1.657, "bond_order": 0.74, "charge": -0.91, "hydrogen_bonds_accepted": 0, "angle_from_the_leaving_atom": 87}, {"atoms": "Si2–O4", "group": "OH", "length_ang": 1.669, "bond_order": 0.7, "charge": -0.87, "hydrogen_bonds_accepted": 1, "angle_from_the_leaving_atom": 84}, {"atoms": "Si2–O6", "group": "OH", "length_ang": 1.67, "bond_order": 0.68, "charge": -0.88, "hydrogen_bonds_accepted": 1, "angle_from_the_leaving_atom": 79}]}, {"point": "intermediate 3", "what": "an intermediate with the bond broken and a new group on the centre", "molecules": "SiH₄O₄ + GeH₃⁻ + NH₄⁺ + 3 H₂O", "free_energy_at_25_C_kJ_per_mol": {"ωB97M-V": -4.7, "PBE0-D3(BJ)": -5.1, "r²SCAN-D4": -10.6, "LC-ωPBE-D3(BJ)": 15.7, "ωB97M-V in C-PCM": -3.3}, "energy_without_thermal_terms_by_ωB97M-V_kJ_per_mol": -73.1, "centre": "Si2", "centre's_charge": 1.94, "centre's_neighbours": [{"atoms": "Si2–Ge5", "group": "GeH₃, which leaves", "length_ang": 4.535, "bond_order": 0, "charge": -0.35}, {"atoms": "Si2–O1", "group": "OH", "length_ang": 1.638, "bond_order": 0.74, "charge": -0.92, "hydrogen_bonds_accepted": 0, "angle_from_the_leaving_atom": 158}, {"atoms": "Si2–O3", "group": "OH", "length_ang": 1.63, "bond_order": 0.77, "charge": -0.94, "hydrogen_bonds_accepted": 0, "angle_from_the_leaving_atom": 81}, {"atoms": "Si2–O4", "group": "OH", "length_ang": 1.634, "bond_order": 0.74, "charge": -0.93, "hydrogen_bonds_accepted": 1, "angle_from_the_leaving_atom": 87}, {"atoms": "Si2–O9", "group": "OH", "length_ang": 1.64, "bond_order": 0.74, "charge": -0.92, "hydrogen_bonds_accepted": 0, "angle_from_the_leaving_atom": 52}]}, {"point": "saddle 4", "what": "Between the two ends of its descents, H18 moves from O6 to Ge5.", "unstable_mode_per_cm": "1218i", "that_mode_mostly_changes": ["O6–H18", "Ge5–H18"], "free_energy_at_25_C_kJ_per_mol": {"ωB97M-V": 10.4, "PBE0-D3(BJ)": 6.8, "r²SCAN-D4": -8.6, "LC-ωPBE-D3(BJ)": 21.3, "ωB97M-V in C-PCM": 9.5}, "energy_without_thermal_terms_by_ωB97M-V_kJ_per_mol": -46.6, "centre": "Si2", "centre's_charge": 1.92, "centre's_neighbours": [{"atoms": "Si2–Ge5", "group": "GeH₃, which leaves", "length_ang": 4.138, "bond_order": 0, "charge": -0.14}, {"atoms": "Si2–O1", "group": "OH", "length_ang": 1.637, "bond_order": 0.75, "charge": -0.94, "hydrogen_bonds_accepted": 0, "angle_from_the_leaving_atom": 124}, {"atoms": "Si2–O3", "group": "OH", "length_ang": 1.655, "bond_order": 0.7, "charge": -0.9, "hydrogen_bonds_accepted": 1, "angle_from_the_leaving_atom": 129}, {"atoms": "Si2–O4", "group": "OH", "length_ang": 1.644, "bond_order": 0.74, "charge": -0.92, "hydrogen_bonds_accepted": 0, "angle_from_the_leaving_atom": 71}, {"atoms": "Si2–O6", "group": "OH", "length_ang": 1.62, "bond_order": 0.8, "charge": -0.96, "hydrogen_bonds_accepted": 2, "angle_from_the_leaving_atom": 41}], "other_changing_bonds": [{"atoms": "Ge5–H18", "length_ang": 1.862, "bond_order": 0.53}, {"atoms": "O6–H18", "length_ang": 1.231, "bond_order": 0.39}], "other_imaginary_modes_counted_as_real_per_cm": ["39i"]}, {"point": "the products' complex", "molecules": "SiH₃O₄⁻ + GeH₄ + NH₄⁺ + 3 H₂O", "free_energy_at_25_C_kJ_per_mol": {"ωB97M-V": -70.8, "PBE0-D3(BJ)": -60.7, "r²SCAN-D4": -76.0, "LC-ωPBE-D3(BJ)": -65.6, "ωB97M-V in C-PCM": -61.8}, "energy_without_thermal_terms_by_ωB97M-V_kJ_per_mol": -137.6, "centre": "Si2", "centre's_charge": 1.87, "centre's_neighbours": [{"atoms": "Si2–Ge5", "group": "GeH₄, which leaves", "length_ang": 4.164, "bond_order": 0, "charge": 0.38}, {"atoms": "Si2–O1", "group": "O", "length_ang": 1.594, "bond_order": 0.94, "charge": -1.09, "hydrogen_bonds_accepted": 2}, {"atoms": "Si2–O3", "group": "OH", "length_ang": 1.656, "bond_order": 0.71, "charge": -0.92, "hydrogen_bonds_accepted": 0}, {"atoms": "Si2–O4", "group": "OH", "length_ang": 1.658, "bond_order": 0.71, "charge": -0.94, "hydrogen_bonds_accepted": 0}, {"atoms": "Si2–O10", "group": "OH", "length_ang": 1.661, "bond_order": 0.7, "charge": -0.95, "hydrogen_bonds_accepted": 0}]}], "barrier": {"at_25_C_kJ_per_mol": {"ωB97M-V": 58.2, "PBE0-D3(BJ)": 61.7, "r²SCAN-D4": 57.0, "LC-ωPBE-D3(BJ)": 62.3, "ωB97M-V in C-PCM": 58.5}, "range_over_the_methods_kJ_per_mol": 5.3, "that_range_as_percent_of_ωB97M-V's_barrier": 9, "by_ωB97M-V_it_runs": "from the separate reactants to saddle 1", "its_parts_by_ωB97M-V_kJ_per_mol": {"energy_in_a_vacuum": -55.5, "the_continuum": 43.0, "zero_point_energy": 13.4, "thermal_enthalpy": -2.8, "minus_T_times_entropy": 60.1}, "the_same_rise_by_the_structures'_B3LYP-D4_kJ_per_mol": 64.0}, "rates": [{"celsius": 25, "barrier_by_ωB97M-V_kJ_per_mol": 58.2, "log10_of_the_rate_per_second_with_1_mol_per_L_of_etchant": {"ωB97M-V": 2.6, "PBE0-D3(BJ)": 2.0, "r²SCAN-D4": 2.8, "LC-ωPBE-D3(BJ)": 1.9, "ωB97M-V in C-PCM": 2.5}, "log10_of_the_dilute_rate_constant_from_the_separate_reactants_by_ωB97M-V_L_per_mol_s": 2.6}, {"celsius": 80, "barrier_by_ωB97M-V_kJ_per_mol": 69.7, "log10_of_the_rate_per_second_with_1_mol_per_L_of_etchant": {"ωB97M-V": 2.6, "PBE0-D3(BJ)": 2.0, "r²SCAN-D4": 2.7, "LC-ωPBE-D3(BJ)": 2.0, "ωB97M-V in C-PCM": 2.5}}], "another_path": {"mechanism": "associative: the centre takes a new group, and the bond breaks afterwards", "points": ["the reactants' complex", {"point": "saddle 5", "what": "Between the two ends of its descents, Si2–O10 forms and H27 moves from O10 to N7.", "unstable_mode_per_cm": "450i", "that_mode_mostly_changes": ["N7–H27", "O10–H27"], "free_energy_at_25_C_kJ_per_mol": {"ωB97M-V": 59.9, "PBE0-D3(BJ)": 59.2, "r²SCAN-D4": 51.8, "LC-ωPBE-D3(BJ)": 59.8, "ωB97M-V in C-PCM": 66.8}, "energy_without_thermal_terms_by_ωB97M-V_kJ_per_mol": -7.3, "centre": "Si2", "centre's_charge": 1.53, "centre's_neighbours": [{"atoms": "Si2–Ge5", "group": "GeH₃, which leaves", "length_ang": 2.39, "bond_order": 0.88, "charge": 0.14}, {"atoms": "Si2–O1", "group": "OH", "length_ang": 1.688, "bond_order": 0.68, "charge": -0.89, "hydrogen_bonds_accepted": 1, "angle_from_the_leaving_atom": 120}, {"atoms": "Si2–O3", "group": "OH", "length_ang": 1.714, "bond_order": 0.65, "charge": -0.94, "hydrogen_bonds_accepted": 0, "angle_from_the_leaving_atom": 94}, {"atoms": "Si2–O4", "group": "OH", "length_ang": 1.683, "bond_order": 0.69, "charge": -0.88, "hydrogen_bonds_accepted": 1, "angle_from_the_leaving_atom": 122}, {"atoms": "Si2–O10", "group": "OH₂", "length_ang": 2.067, "bond_order": 0.31, "charge": -0.75, "hydrogen_bonds_accepted": 1, "angle_from_the_leaving_atom": 86}], "other_changing_bonds": [{"atoms": "N7–H27", "length_ang": 1.374, "bond_order": 0.36}, {"atoms": "O10–H27", "length_ang": 1.145, "bond_order": 0.49}], "other_imaginary_modes_counted_as_real_per_cm": ["35i"]}, "intermediate 2", "saddle 3", "intermediate 3", "saddle 4", "the products' complex"], "barrier_at_25_C_kJ_per_mol": {"ωB97M-V": 59.9, "PBE0-D3(BJ)": 59.2, "r²SCAN-D4": 51.8, "LC-ωPBE-D3(BJ)": 59.8, "ωB97M-V in C-PCM": 66.8}}, "net_reaction": {"about": "That bond's reaction with the neutral reagent, between separate molecules in the continuum with no explicit water, each at 1 mol/L but for water, which is pure. Against eight measured equilibria, ωB97M-V's net reactions are 28 kJ/mol (109%) too favourable for the four in which HF replaces a borate's OH, and 6 (47%) off on average for the rest.", "smiles": "O + O[Si](O)(O)[GeH3] >> O[Si](O)(O)O + [GeH4]", "free_energy_at_25_C_kJ_per_mol": {"ωB97M-V": -111.5, "PBE0-D3(BJ)": -96.2, "r²SCAN-D4": -108.9, "LC-ωPBE-D3(BJ)": -103.1, "CCSD(T)": -108.7, "ωB97M-V in C-PCM": -115.7}, "energy_without_thermal_terms_by_ωB97M-V_kJ_per_mol": -97.9}, "starts_in_the_search": 9077, "series": ["Si–GeH₃, with OH or GeH₃ on the centre, in which what changes is the number of GeH₃ groups on the centre", "Si–GeH₃, with H or OH on the centre, in which what changes is the number of OH groups on the centre", "Si–GeH₃, with OH or F on the centre, in which what changes is the number of F groups on the centre", "M(OH)₃–M′H₃, in which what changes is the elements M and M′", "Si(OH)₃–GeH₃ with each etchant"], "structures_ang": {"the separate cluster": ["O -0.523 -1.989 -0.038", "Si 0.410 -0.636 0.072", "O 1.190 -0.722 1.519", "O 1.567 -0.769 -1.092", "Ge -0.868 1.366 -0.151", "H -1.134 -2.079 -0.785", "H 0.675 -0.618 2.335", "H 2.160 -0.019 -1.254", "H -1.792 1.560 1.068", "H -1.745 1.314 -1.419", "H 0.060 2.593 -0.255"], "the reactants' complex": ["O 0.386 -1.121 -2.059", "Si -0.874 -0.962 -0.997", "O -0.431 -0.904 0.538", "O -1.774 -2.310 -1.389", "Ge -2.143 0.991 -1.575", "O 2.115 -1.226 1.183", "N -0.062 1.486 1.697", "O 1.526 2.609 -0.381", "O -1.843 -2.148 2.431", "O 2.613 0.174 -1.068", "H 1.214 -0.642 -1.821", "H 1.136 -1.194 0.958", "H -2.593 -2.447 -0.889", "H -1.301 2.287 -1.481", "H -3.360 1.206 -0.640", "H -2.706 0.947 -3.017", "H 2.361 -2.161 1.137", "H 0.440 1.393 2.585", "H -0.267 0.521 1.283", "H 0.529 2.006 1.009", "H -0.934 1.998 1.860", "H 1.959 1.773 -0.682", "H 0.858 2.797 -1.059", "H -1.644 -3.092 2.341", "H -1.314 -1.708 1.708", "H 2.607 -0.358 -0.227", "H 3.500 0.084 -1.446"], "saddle 1": ["O -0.681 -1.120 0.392", "Si 0.504 -0.907 -0.784", "O 1.068 -2.502 -0.925", "O 1.924 -0.231 -0.207", "Ge -0.102 -0.616 -3.070", "O 0.134 -0.150 2.917", "N -2.908 1.306 -0.914", "O 2.749 -0.979 2.355", "O 0.427 2.306 1.750", "O -0.222 1.191 -0.675", "H -0.866 -2.057 0.565", "H 1.519 -2.873 -0.150", "H 1.954 0.733 -0.126", "H 0.036 -1.922 -3.887", "H 0.808 0.438 -3.740", "H -1.555 -0.123 -3.236", "H 1.059 -0.483 2.879", "H -0.263 -0.509 2.093", "H -3.296 0.367 -1.027", "H -3.362 1.715 -0.094", "H -3.218 1.850 -1.723", "H 2.911 -1.933 2.395", "H 2.556 -0.793 1.408", "H 0.311 1.479 2.285", "H -0.221 2.933 2.104", "H -0.029 1.640 0.187", "H -1.235 1.239 -0.772"], "intermediate 1": ["O -1.928 -0.747 0.775", "Si -0.779 -1.033 -0.429", "O -1.239 -2.716 -0.514", "O 0.819 -1.319 0.054", "Ge -1.273 -0.602 -2.743", "O -1.514 0.121 3.360", "N 1.738 1.594 -1.588", "O 2.490 0.128 1.671", "O 0.322 1.789 2.154", "O -0.375 0.832 -0.256", "H -2.472 -1.533 0.936", "H -0.875 -3.208 -1.264", "H 1.021 -2.263 0.134", "H -0.981 -1.835 -3.636", "H -0.528 0.593 -3.385", "H -2.784 -0.306 -2.922", "H -1.714 -0.186 2.443", "H -2.322 0.563 3.661", "H 1.541 2.251 -2.346", "H 2.418 2.044 -0.970", "H 2.208 0.788 -2.008", "H 1.932 -0.393 1.044", "H 3.154 0.563 1.115", "H -0.280 1.270 2.736", "H 1.161 1.273 2.125", "H -0.204 1.187 0.666", "H 0.464 1.145 -0.814"], "saddle 2": ["O -1.970 -0.613 0.788", "Si -0.830 -0.967 -0.414", "O -1.409 -2.626 -0.477", "O 0.741 -1.386 0.078", "Ge -1.290 -0.573 -2.747", "O -1.488 0.268 3.349", "N 1.769 1.472 -1.554", "O 2.495 -0.015 1.660", "O 0.458 1.812 2.133", "O -0.311 0.819 -0.293", "H -2.547 -1.372 0.958", "H -1.085 -3.145 -1.227", "H 0.858 -2.342 0.180", "H -0.428 0.518 -3.431", "H -2.762 -0.122 -2.946", "H -1.134 -1.851 -3.612", "H -1.710 -0.039 2.437", "H -2.266 0.765 3.644", "H 1.583 2.138 -2.309", "H 2.446 1.905 -0.921", "H 2.221 0.654 -1.972", "H 1.902 -0.515 1.045", "H 3.189 0.355 1.093", "H -0.180 1.335 2.712", "H 1.254 1.232 2.095", "H -0.136 1.181 0.618", "H 0.629 1.114 -0.888"], "intermediate 2": ["O 0.030 -2.084 -1.331", "Si -0.739 -1.510 0.173", "O -1.570 -2.968 0.423", "O 0.797 -1.410 0.920", "Ge -1.726 0.301 -1.082", "O -1.561 -0.818 1.610", "N 1.007 2.505 0.578", "O -0.543 1.428 2.647", "O 1.612 -0.501 -2.842", "O 2.504 0.341 -0.340", "H 0.600 -2.861 -1.211", "H -1.404 -3.630 -0.263", "H 0.744 -1.101 1.836", "H -1.766 1.657 -0.329", "H -3.220 -0.007 -1.388", "H -1.101 0.625 -2.465", "H 2.295 0.160 -1.285", "H -1.720 -1.462 2.319", "H 1.601 1.727 0.187", "H 0.418 2.136 1.367", "H 0.392 2.867 -0.158", "H -0.959 0.596 2.279", "H -1.287 2.001 2.887", "H 1.040 0.160 -3.262", "H 0.984 -1.078 -2.325", "H 1.607 3.265 0.915", "H 1.967 -0.337 0.139"], "saddle 3": ["O 0.515 -2.104 0.328", "Si -0.843 -1.155 0.684", "O -1.730 -2.317 1.463", "O -0.063 -0.015 1.620", "Ge -3.202 0.609 1.013", "O -1.189 -0.769 -0.904", "N 2.368 -1.182 -1.577", "O 2.046 1.589 -1.369", "O 2.467 1.025 1.300", "O -0.710 1.861 -1.658", "H 0.940 -2.550 1.074", "H -2.575 -2.002 1.819", "H -0.649 0.668 1.980", "H -4.083 0.876 2.308", "H -4.389 0.300 0.008", "H -2.973 2.127 0.603", "H -0.958 0.945 -1.398", "H -0.690 -1.287 -1.559", "H 1.717 -1.585 -0.862", "H 2.256 -0.134 -1.591", "H 3.336 -1.421 -1.338", "H 2.213 1.538 -0.399", "H 1.078 1.757 -1.452", "H 2.562 1.737 1.950", "H 1.576 0.638 1.471", "H 2.149 -1.570 -2.501", "H -1.169 2.423 -1.015"], "intermediate 3": ["O 2.794 2.289 1.797", "Si 1.480 1.584 1.121", "O 0.671 2.734 0.296", "O 2.007 0.434 0.086", "Ge -2.578 -0.430 0.897", "O 1.717 -2.136 0.651", "N 0.391 -0.021 -2.222", "O -0.383 -2.544 -1.097", "O 0.605 0.917 2.336", "O -1.445 1.912 -1.186", "H 0.742 0.001 -3.184", "H -0.127 2.485 -0.238", "H 1.951 -0.527 0.365", "H -1.402 -0.780 1.942", "H -2.587 -1.924 0.294", "H -3.742 -0.734 1.947", "H -1.956 1.301 -0.581", "H 0.953 -2.365 0.069", "H 1.146 0.209 -1.547", "H -0.367 0.678 -2.094", "H 2.667 3.063 2.366", "H -1.226 -2.410 -0.614", "H 0.038 -0.971 -1.986", "H 1.396 -2.280 1.555", "H -0.179 0.370 2.115", "H -2.092 2.543 -1.538", "H -0.475 -3.397 -1.549"], "saddle 4": ["O -0.271 1.419 1.877", "Si 0.986 0.585 1.241", "O 1.944 1.729 0.524", "O 1.847 -0.057 2.485", "Ge 1.050 -3.531 0.830", "O 0.512 -0.553 0.192", "N -2.206 -0.437 -0.405", "O 0.322 2.710 -1.683", "O 0.598 0.059 -2.483", "O -1.887 2.369 -0.144", "H -2.818 -0.876 0.290", "H 2.755 1.427 0.089", "H 1.663 -0.977 2.732", "H 1.631 -3.873 2.257", "H 2.066 -4.341 -0.065", "H -0.173 -4.528 0.805", "H 0.596 -0.230 -1.536", "H 0.738 -1.738 0.438", "H -2.467 3.143 -0.081", "H -2.425 -0.812 -1.334", "H -2.339 0.595 -0.395", "H -1.159 2.609 -0.778", "H 0.964 2.624 -0.950", "H 0.368 1.821 -2.111", "H -0.188 -0.353 -2.871", "H -0.907 1.835 1.246", "H -1.198 -0.618 -0.170"], "the products' complex": ["O 0.870 -0.403 0.978", "Si -0.667 -0.367 1.401", "O -1.184 -1.663 2.292", "O -1.042 0.893 2.412", "Ge -0.827 -3.622 -1.190", "O -0.790 1.857 -1.455", "N 1.290 -0.168 -1.603", "O 2.276 1.799 1.207", "O -0.078 3.082 0.900", "O -1.666 -0.314 0.075", "H 1.774 0.923 1.189", "H -0.962 -2.536 1.936", "H -0.810 1.771 2.040", "H -0.650 -2.586 -2.313", "H 0.166 -3.327 -0.054", "H -0.555 -5.031 -1.750", "H 0.658 0.608 -1.861", "H -1.379 2.370 -2.028", "H 1.162 -0.337 -0.533", "H 2.258 0.084 -1.824", "H 1.031 -1.007 -2.131", "H 2.660 1.861 2.094", "H -2.265 -3.558 -0.648", "H 0.861 2.780 1.032", "H -0.089 4.033 1.086", "H -1.473 0.413 -0.559", "H -0.569 2.445 -0.691"], "saddle 5": ["O -1.052 -0.753 0.418", "Si 0.203 -0.915 -0.700", "O 0.284 -2.627 -0.739", "O 1.750 -0.704 -0.070", "Ge -0.258 -0.699 -3.035", "O -0.064 -0.251 3.038", "N -2.243 2.085 -0.825", "O 2.137 -1.901 2.416", "O 0.831 2.177 1.898", "O 0.088 1.148 -0.651", "H -1.504 -1.594 0.582", "H 0.567 -3.058 0.083", "H 1.992 0.213 0.126", "H 0.743 0.264 -3.718", "H -1.661 -0.087 -3.264", "H -0.212 -2.030 -3.821", "H 0.727 -0.832 2.976", "H -0.511 -0.397 2.176", "H -2.283 2.954 -1.365", "H -2.873 1.416 -1.276", "H -2.622 2.285 0.105", "H 3.001 -1.652 2.778", "H 2.121 -1.522 1.507", "H 0.572 1.392 2.429", "H 0.595 1.906 0.986", "H 0.640 1.602 -1.307", "H -0.968 1.580 -0.746"]}, "run_times": ["search by a learned potential (OrbMol-v2) plus a model of solvation (27 atoms): 955 s on 32 vCPUs (AMD EPYC).", "convergence of saddles, with the descents to their ends, by B3LYP-D4 in C-PCM water, in PySCF, 5 runs (27 atoms): 522 to 748 s each on 8 vCPUs (AMD EPYC, Intel Xeon).", "relaxation of the lowest candidates by B3LYP-D4 in C-PCM water, in PySCF, 5 runs (27 atoms): 461 to 608 s each on 8 vCPUs (AMD EPYC, Intel Xeon).", "vibrations by B3LYP-D4 in C-PCM water, in PySCF, 10 runs (27 atoms): 695 to 1,274 s each on 16 vCPUs (AMD EPYC, Intel Xeon).", "search by a learned potential (OrbMol-v2) plus a model of solvation, 2 runs (11 to 16 atoms): 26 to 433 s each on 16 vCPUs (AMD EPYC).", "relaxation of the lowest candidates by B3LYP-D4 in C-PCM water, in PySCF, 5 runs (3 to 16 atoms): 17 to 155 s each on 4 vCPUs (AMD EPYC).", "vibrations by B3LYP-D4 in C-PCM water, in PySCF, 5 runs (3 to 16 atoms): 7 to 267 s each on 4 vCPUs (AMD EPYC, Intel Xeon).", "search by a learned potential (OrbMol-v2) plus a model of solvation, 3 runs (3 to 9 atoms): 10 to 208 s each on 4 vCPUs (AMD EPYC).", "def2-TZVPD single points in PySCF, in four functionals in SMD water, and in ωB97M-V also in C-PCM and a vacuum, 15 runs (3 to 27 atoms): 18 to 1,177 s each on 4 vCPUs (AMD EPYC, Intel Xeon)."]}